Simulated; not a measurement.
{"subject": "A step of wet etching: the Si–F bond of Si(SiH₃)₃–F, attacked in water by water, with 2 further water molecules", "context": "The cluster is a free molecule that stands for one site of silicon after a halogen's etch, with no lattice to hold it. The etchant is met in rinses and every aqueous bath. Clusters and etchants are crossed systematically, so this needn't be a workable etch, and one step's rate isn't a film's etch rate.", "cluster_smiles": "[SiH3][Si:1]([SiH3])([SiH3])[F:2]", "etchant_smiles": "[OH2:3]", "numbered_atoms": "1 is the centre, 2 leaves it, and 3 or an atom like it attacks. Protons on N, O, S and halogens are free to move, so the names are of the starting forms.", "total_charge": 0, "method": {"search": "A learned potential (OrbMol-v2), with a correction for the solvent that we fitted to DFT, searched at random for the complexes, intermediates and saddles, with protons passing directly or by way of the other molecules. It kept only paths on which the named etchant breaks the named bond, though a water may bind the centre too, and which leave the cluster's other bonds whole. So an attack by another of the molecules, on another bond or on a capping group may be faster. Most of that search ran on a quicker network that we taught to copy the potential, which then refined the lowest. All structures are closed shells, so no path by way of radicals, or of the solid's own electrons and holes, was searched.", "structures_and_vibrations": "B3LYP-D4 in PySCF, in a C-PCM continuum of water with SMD's radii (but at least 2 Å for metals), then converged the lowest candidates, followed each saddle downhill to both its ends by relaxations in short steps, and gave the vibrations, by differences of its forces. Its basis is def2-SVP on H to F, and def2-TZVP on heavier atoms without the main groups' f functions, with diffuse functions on N, chalcogens and halogens. Every structure, vibration and energy here is from DFT or beyond. ", "energies": "Final energies are single points by PySCF, in the def2-TZVPD basis with density fitting, in SMD's continuum of water at 25 °C, with SMD18's radii for Br and I and at least 2 Å for each metal. Elements past Kr have def2's scalar-relativistic core potentials, and there is no other relativity, no spin–orbit coupling and no counterpoise correction. The second continuum is C-PCM, with 1.2 times the van der Waals radii (1.32 Å for H, and at least 2.4 Å for metals) and no surface tensions. The values in a vacuum are on the same structures. There most ions with two or more negative charges don't bind their last electrons, which only the basis holds in. CCSD(T) is a composite estimate of its basis limit in a vacuum, with ωB97M-V's solvation energy added: Hartree–Fock in quadruple zeta, MP2's correlation extrapolated from triple and quadruple zeta (both by PySCF), and Psi4's DLPNO-CCSD(T) less its local MP2 in triple zeta, with its normal cut-offs, but for a tight one on pairs and looser ones on triples. The bases are jun-cc-pV(n+d)Z for H, B to F and Al to Cl, cc-pwCVnZ for the d block, and aug-cc-pwCVnZ less its highest diffuse shell for the heavier p block, with core potentials from Cu on. The d block's outer cores and the heavier p block's d shells are correlated, and other cores are frozen. On 14 small reactions of ours, the local approximation was 0.014 eV (0.6% of their mean size) from canonical CCSD(T) on average, and at most 0.04 eV (3%), and bound every complex a little too weakly.", "charges_and_bond_orders": "Charges, Wiberg's bond orders (both in intrinsic atomic orbitals) and frontier levels are ωB97M-V's in SMD. Atoms are numbered by their lines in that point's own structure, and angles are in degrees.", "free_energies": "A free energy adds to each method's energy the zero-point and thermal terms of a rigid rotor and harmonic oscillator, with Grimme's free-rotor entropy for soft modes, at 1 mol/L. Each state is the lowest arrangement that was found for it, with no symmetry number or entropy of conformers, so values are for one bond. Changes of conformer and of hydrogen bonds, the moves of protons away from an intermediate's centre or within the reactants' and products' complexes, and a metal's uptake of water are all taken to be fast.", "barriers_and_rates": "The barrier is the largest rise in free energy along the path, from the separate reactants, their complex, or any intermediate that is reached before that rise's top. B3LYP-D4, with estimated thermal terms, judges which minima off the path are so reached. But where such a minimum seemed deep enough to raise the barrier, and its way in lay within about 30 kJ/mol of that top, ωB97M-V at 25 °C settles it for all methods. Every method's barrier is along the path that is lowest by ωB97M-V, which needn't be its own lowest. Rates are Eyring's, with no tunnelling or recrossing. The continuum is that of pure water at 25 °C at every temperature, which is a rough stand-in for a hot or concentrated bath, and its own entropy is counted in the energy. Bringing molecules together costs a gas's entropy here, so a barrier from the separate reactants probably grows too fast with temperature, by roughly 15 kJ/mol in 100 K, and these rates give no reliable activation energy."}, "known_errors": "These calculations missed their check against measurements, in every method. On 31 measured rates of molecules in water, ωB97M-V's barriers are 13 kJ/mol (17%) off on average, which is over a hundredfold in rate. It orders 49 of 53 clearly different pairs of molecules' rates rightly, but its differences are about as far off as the measured ones are large. Against 19 etch rates of Si, Ge and their compounds, each taken as one site's barrier, it's 27 kJ/mol (30%) off, and orders only 16 of 21 clear pairs rightly, so it doesn't predict selectivities. Its 22 activation energies are 30 kJ/mol (51%) too low on average. No molecule tested an oxidation, fluoride's attack on Si, or any bond of Si or Ge but Si–O, and nothing tested HfO₂, ZrO₂, a low-k film or any III–V compound but AlN. In our own tests, three new searches in place of the one, with an earlier and less thorough way of following them up, moved 102 barriers by 4 kJ/mol (6%) on average, 13 of them by over 10, and by at most 26. Converging and vibrating the structures again in a triple-zeta basis on every atom moved 21 smaller cases' barriers by 1.2 kJ/mol (1.4%) on average, and by at most 4. The forces leave out the grid's response. Adding it, on a finer grid, moved 34 structures' free energies by 0.3 kJ/mol on average (0.4% of a typical barrier), and by at most 3.", "separate_reactants": {"about": "The zero of every level is the cluster alone at 1 mol/L, and the etchant together with its waters at 18.4 mol/L, which is pure water's 55.3 shared among such clusters, each in the continuum.", "cluster": {"centre": "Si2", "centre's_charge": 0.55, "centre's_neighbours": [{"atoms": "Si2–F1", "group": "F, which leaves", "length_ang": 1.655, "bond_order": 0.59, "charge": -0.59, "hydrogen_bonds_accepted": 0}, {"atoms": "Si2–Si3", "group": "SiH₃", "length_ang": 2.353, "bond_order": 0.97, "charge": 0.38, "angle_from_the_leaving_atom": 108}, {"atoms": "Si2–Si4", "group": "SiH₃", "length_ang": 2.353, "bond_order": 0.97, "charge": 0.38, "angle_from_the_leaving_atom": 108}, {"atoms": "Si2–Si5", "group": "SiH₃", "length_ang": 2.353, "bond_order": 0.97, "charge": 0.38, "angle_from_the_leaving_atom": 108}], "highest_filled_eV": -9.659, "lowest_empty_eV": 0.557}, "etchant_with_its_waters": {"molecules": "3 H₂O", "highest_filled_eV": -11.383}}, "mechanism": "associative: the centre takes a new group, and the bond breaks afterwards", "lowest_path_found": [{"point": "the reactants' complex", "molecules": "Si₄H₉F + 3 H₂O", "free_energy_at_25_C_kJ_per_mol": {"ωB97M-V": 17.6, "PBE0-D3(BJ)": 22.6, "r²SCAN-D4": 21.2, "LC-ωPBE-D3(BJ)": 20.6, "CCSD(T)": 26.0, "ωB97M-V in C-PCM": 20.0}, "energy_without_thermal_terms_by_ωB97M-V_kJ_per_mol": -32.7, "centre": "Si2", "centre's_charge": 0.54, "centre's_neighbours": [{"atoms": "Si2–F5", "group": "F, which leaves", "length_ang": 1.676, "bond_order": 0.54, "charge": -0.62, "hydrogen_bonds_accepted": 0}, {"atoms": "Si2–Si1", "group": "SiH₃", "length_ang": 2.353, "bond_order": 0.97, "charge": 0.39, "angle_from_the_leaving_atom": 104}, {"atoms": "Si2–Si3", "group": "SiH₃", "length_ang": 2.35, "bond_order": 0.97, "charge": 0.39, "angle_from_the_leaving_atom": 104}, {"atoms": "Si2–Si4", "group": "SiH₃", "length_ang": 2.354, "bond_order": 0.97, "charge": 0.39, "angle_from_the_leaving_atom": 104}]}, {"point": "saddle 1", "what": "Between the two ends of its descents, Si2–O6 forms.", "unstable_mode_per_cm": "59i", "that_mode_mostly_changes": ["Si2–O6"], "free_energy_at_25_C_kJ_per_mol": {"ωB97M-V": 71.9, "PBE0-D3(BJ)": 72.9, "r²SCAN-D4": 66.8, "LC-ωPBE-D3(BJ)": 77.2, "CCSD(T)": 82.9, "ωB97M-V in C-PCM": 72.6}, "energy_without_thermal_terms_by_ωB97M-V_kJ_per_mol": 21.9, "centre": "Si2", "centre's_charge": 0.71, "centre's_neighbours": [{"atoms": "Si2–F5", "group": "F, which leaves", "length_ang": 1.722, "bond_order": 0.46, "charge": -0.64, "hydrogen_bonds_accepted": 0}, {"atoms": "Si2–Si1", "group": "SiH₃", "length_ang": 2.401, "bond_order": 0.88, "charge": 0.28, "angle_from_the_leaving_atom": 86}, {"atoms": "Si2–Si3", "group": "SiH₃", "length_ang": 2.342, "bond_order": 0.96, "charge": 0.34, "angle_from_the_leaving_atom": 104}, {"atoms": "Si2–Si4", "group": "SiH₃", "length_ang": 2.4, "bond_order": 0.89, "charge": 0.26, "angle_from_the_leaving_atom": 156}, {"atoms": "Si2–O6", "group": "OH₂", "length_ang": 1.901, "bond_order": 0.42, "charge": -0.71, "hydrogen_bonds_accepted": 0, "angle_from_the_leaving_atom": 81}]}, {"point": "intermediate 1", "what": "an adduct", "molecules": "Si₄H₁₁OF + 2 H₂O", "free_energy_at_25_C_kJ_per_mol": {"ωB97M-V": 66.9, "PBE0-D3(BJ)": 67.3, "r²SCAN-D4": 61.2, "LC-ωPBE-D3(BJ)": 71.2, "CCSD(T)": 78.1, "ωB97M-V in C-PCM": 68.5}, "energy_without_thermal_terms_by_ωB97M-V_kJ_per_mol": 17.9, "centre": "Si2", "centre's_charge": 0.74, "centre's_neighbours": [{"atoms": "Si2–F5", "group": "F, which leaves", "length_ang": 1.762, "bond_order": 0.4, "charge": -0.67, "hydrogen_bonds_accepted": 0}, {"atoms": "Si2–Si1", "group": "SiH₃", "length_ang": 2.443, "bond_order": 0.84, "charge": 0.19, "angle_from_the_leaving_atom": 172}, {"atoms": "Si2–Si3", "group": "SiH₃", "length_ang": 2.362, "bond_order": 0.93, "charge": 0.33, "angle_from_the_leaving_atom": 90}, {"atoms": "Si2–Si4", "group": "SiH₃", "length_ang": 2.359, "bond_order": 0.93, "charge": 0.33, "angle_from_the_leaving_atom": 91}, {"atoms": "Si2–O7", "group": "OH₂", "length_ang": 1.805, "bond_order": 0.51, "charge": -0.7, "hydrogen_bonds_accepted": 0, "angle_from_the_leaving_atom": 82}]}, {"point": "saddle 2", "what": "Between the two ends of its descents, H18 moves from O6 to O8.", "unstable_mode_per_cm": "463i", "that_mode_mostly_changes": ["O8–H18", "O6–H18"], "free_energy_at_25_C_kJ_per_mol": {"ωB97M-V": 74.5, "PBE0-D3(BJ)": 69.8, "r²SCAN-D4": 61.4, "LC-ωPBE-D3(BJ)": 77.5, "CCSD(T)": 89.2, "ωB97M-V in C-PCM": 79.9}, "energy_without_thermal_terms_by_ωB97M-V_kJ_per_mol": 25.2, "note": "By ωB97M-V, with the thermal terms, it lies under a neighbouring minimum, and so is no barrier from that side.", "centre": "Si2", "centre's_charge": 0.72, "centre's_neighbours": [{"atoms": "Si2–F5", "group": "F, which leaves", "length_ang": 1.799, "bond_order": 0.36, "charge": -0.65, "hydrogen_bonds_accepted": 1}, {"atoms": "Si2–Si1", "group": "SiH₃", "length_ang": 2.451, "bond_order": 0.83, "charge": 0.19, "angle_from_the_leaving_atom": 173}, {"atoms": "Si2–Si3", "group": "SiH₃", "length_ang": 2.36, "bond_order": 0.93, "charge": 0.34, "angle_from_the_leaving_atom": 88}, {"atoms": "Si2–Si4", "group": "SiH₃", "length_ang": 2.355, "bond_order": 0.94, "charge": 0.33, "angle_from_the_leaving_atom": 91}, {"atoms": "Si2–O6", "group": "OH₂", "length_ang": 1.79, "bond_order": 0.55, "charge": -0.73, "hydrogen_bonds_accepted": 0, "angle_from_the_leaving_atom": 82}], "other_changing_bonds": [{"atoms": "O6–H18", "length_ang": 1.184, "bond_order": 0.43}, {"atoms": "O8–H18", "length_ang": 1.235, "bond_order": 0.4}]}, {"point": "intermediate 2", "what": "an adduct", "molecules": "Si₄H₁₀OF⁻ + H₃O⁺ + H₂O", "free_energy_at_25_C_kJ_per_mol": {"ωB97M-V": 78.9, "PBE0-D3(BJ)": 74.2, "r²SCAN-D4": 65.9, "LC-ωPBE-D3(BJ)": 82.5, "CCSD(T)": 94.6, "ωB97M-V in C-PCM": 87.8}, "energy_without_thermal_terms_by_ωB97M-V_kJ_per_mol": 23.0, "centre": "Si2", "centre's_charge": 0.73, "centre's_neighbours": [{"atoms": "Si2–F5", "group": "F, which leaves", "length_ang": 1.843, "bond_order": 0.33, "charge": -0.65, "hydrogen_bonds_accepted": 1}, {"atoms": "Si2–Si1", "group": "SiH₃", "length_ang": 2.45, "bond_order": 0.83, "charge": 0.17, "angle_from_the_leaving_atom": 177}, {"atoms": "Si2–Si3", "group": "SiH₃", "length_ang": 2.361, "bond_order": 0.93, "charge": 0.33, "angle_from_the_leaving_atom": 86}, {"atoms": "Si2–Si4", "group": "SiH₃", "length_ang": 2.359, "bond_order": 0.93, "charge": 0.32, "angle_from_the_leaving_atom": 88}, {"atoms": "Si2–O8", "group": "OH", "length_ang": 1.746, "bond_order": 0.62, "charge": -0.81, "hydrogen_bonds_accepted": 1, "angle_from_the_leaving_atom": 84}]}, {"point": "saddle 3", "what": "Between the two ends of its descents, Si2–F5 breaks, H18 moves from O6 to O7 and H19 moves from O7 to F5.", "unstable_mode_per_cm": "528i", "that_mode_mostly_changes": ["O7–H18", "O6–H18"], "free_energy_at_25_C_kJ_per_mol": {"ωB97M-V": 81.7, "PBE0-D3(BJ)": 75.7, "r²SCAN-D4": 66.9, "LC-ωPBE-D3(BJ)": 83.2, "CCSD(T)": 100.1, "ωB97M-V in C-PCM": 90.6}, "energy_without_thermal_terms_by_ωB97M-V_kJ_per_mol": 28.9, "centre": "Si2", "centre's_charge": 0.69, "centre's_neighbours": [{"atoms": "Si2–F5", "group": "F, which leaves", "length_ang": 1.945, "bond_order": 0.27, "charge": -0.64, "hydrogen_bonds_accepted": 1}, {"atoms": "Si2–Si1", "group": "SiH₃", "length_ang": 2.43, "bond_order": 0.85, "charge": 0.19, "angle_from_the_leaving_atom": 179}, {"atoms": "Si2–Si3", "group": "SiH₃", "length_ang": 2.356, "bond_order": 0.94, "charge": 0.34, "angle_from_the_leaving_atom": 84}, {"atoms": "Si2–Si4", "group": "SiH₃", "length_ang": 2.356, "bond_order": 0.93, "charge": 0.35, "angle_from_the_leaving_atom": 83}, {"atoms": "Si2–O8", "group": "OH", "length_ang": 1.727, "bond_order": 0.65, "charge": -0.84, "hydrogen_bonds_accepted": 1, "angle_from_the_leaving_atom": 83}], "other_changing_bonds": [{"atoms": "F5–H19", "length_ang": 1.516, "bond_order": 0.15}, {"atoms": "O6–H18", "length_ang": 1.207, "bond_order": 0.42}, {"atoms": "O7–H18", "length_ang": 1.212, "bond_order": 0.41}]}, {"point": "the products' complex", "molecules": "Si₄H₁₀O + HF + 2 H₂O", "free_energy_at_25_C_kJ_per_mol": {"ωB97M-V": 32.9, "PBE0-D3(BJ)": 22.3, "r²SCAN-D4": 22.2, "LC-ωPBE-D3(BJ)": 28.8, "CCSD(T)": 37.4, "ωB97M-V in C-PCM": 32.4}, "energy_without_thermal_terms_by_ωB97M-V_kJ_per_mol": -16.7, "centre": "Si2", "centre's_charge": 0.49, "centre's_neighbours": [{"atoms": "Si2–F5", "group": "FH, which leaves", "length_ang": 4.965, "bond_order": 0, "charge": -0.57, "hydrogen_bonds_accepted": 1}, {"atoms": "Si2–Si1", "group": "SiH₃", "length_ang": 2.355, "bond_order": 0.96, "charge": 0.35}, {"atoms": "Si2–Si3", "group": "SiH₃", "length_ang": 2.353, "bond_order": 0.96, "charge": 0.37}, {"atoms": "Si2–Si4", "group": "SiH₃", "length_ang": 2.348, "bond_order": 0.98, "charge": 0.39}, {"atoms": "Si2–O7", "group": "OH", "length_ang": 1.682, "bond_order": 0.73, "charge": -0.88, "hydrogen_bonds_accepted": 1}]}], "barrier": {"at_25_C_kJ_per_mol": {"ωB97M-V": 81.7, "PBE0-D3(BJ)": 75.7, "r²SCAN-D4": 66.9, "LC-ωPBE-D3(BJ)": 83.2, "CCSD(T)": 100.1, "ωB97M-V in C-PCM": 90.6}, "range_over_the_methods_kJ_per_mol": 33.2, "that_range_as_percent_of_ωB97M-V's_barrier": 41, "by_ωB97M-V_it_runs": "from the separate reactants to saddle 3", "its_parts_by_ωB97M-V_kJ_per_mol": {"energy_in_a_vacuum": 46.0, "the_continuum": -17.1, "zero_point_energy": 2.3, "thermal_enthalpy": -6.3, "minus_T_times_entropy": 56.7}, "the_same_rise_by_the_structures'_B3LYP-D4_kJ_per_mol": 88.5}, "rates": [{"celsius": 25, "barrier_by_ωB97M-V_kJ_per_mol": 81.7, "log10_of_the_rate_per_second_in_pure_water": {"ωB97M-V": -1.5, "PBE0-D3(BJ)": -0.5, "r²SCAN-D4": 1.1, "LC-ωPBE-D3(BJ)": -1.8, "CCSD(T)": -4.8, "ωB97M-V in C-PCM": -3.1}}, {"celsius": 80, "barrier_by_ωB97M-V_kJ_per_mol": 92.2, "log10_of_the_rate_per_second_in_pure_water": {"ωB97M-V": -0.8, "PBE0-D3(BJ)": 0.1, "r²SCAN-D4": 1.4, "LC-ωPBE-D3(BJ)": -1.0, "CCSD(T)": -3.5, "ωB97M-V in C-PCM": -2.1}}, {"celsius": 160, "barrier_by_ωB97M-V_kJ_per_mol": 107.5, "log10_of_the_rate_per_second_in_pure_water": {"ωB97M-V": 0.0, "PBE0-D3(BJ)": 0.7, "r²SCAN-D4": 1.8, "LC-ωPBE-D3(BJ)": -0.2, "CCSD(T)": -2.2, "ωB97M-V in C-PCM": -1.1}}], "net_reaction": {"about": "That bond's reaction with the neutral reagent, between separate molecules in the continuum with no explicit water, each at 1 mol/L but for water, which is pure. Against eight measured equilibria, ωB97M-V's net reactions are 28 kJ/mol (109%) too favourable for the four in which HF replaces a borate's OH, and 6 (47%) off on average for the rest. Against the NBS tables (Wagman et al., J. Phys. Chem. Ref. Data 11, Suppl. 2, 1982), ωB97M-V in SMD hydrates a lone HF 14 kJ/mol (43%) too weakly, and a water 4 kJ/mol (16%) too strongly, which by itself makes the side with HF too high.", "smiles": "F[Si]([SiH3])([SiH3])[SiH3] + O >> F + O[Si]([SiH3])([SiH3])[SiH3]", "free_energy_at_25_C_kJ_per_mol": {"ωB97M-V": 31.5, "PBE0-D3(BJ)": 28.7, "r²SCAN-D4": 32.1, "LC-ωPBE-D3(BJ)": 29.7, "CCSD(T)": 30.8, "ωB97M-V in C-PCM": 28.6}, "energy_without_thermal_terms_by_ωB97M-V_kJ_per_mol": 39.8}, "other_saddles_or_held_points": {"about": "These are the structures' own B3LYP-D4 energies, with no thermal terms, above the reactants' complex. None is on the paths above.", "list": [{"between": ["the products' complex", "intermediate 1"], "is_a_saddle": true, "energy_kJ_per_mol": 67.4, "changing_bonds_ang": ["Si–F 2.30", "O–H 1.05", "O–H 1.47"]}]}, "starts_in_the_search": 10472, "series": ["Si–F, with H or SiH₃ on the centre, in which what changes is the number of SiH₃ groups on the centre", "Si(SiH₃)₃–F with each etchant"], "structures_ang": {"the separate cluster": ["F -0.665 1.652 -1.387", "Si -0.177 0.442 -0.370", "Si -0.262 -1.583 -1.567", "Si 2.020 0.928 0.317", "Si -1.659 0.408 1.457", "H 0.639 -1.534 -2.748", "H 0.185 -2.668 -0.656", "H -1.647 -1.870 -2.024", "H 2.937 0.975 -0.852", "H 2.462 -0.149 1.241", "H 2.073 2.232 1.028", "H -1.228 -0.676 2.378", "H -1.630 1.705 2.182", "H -3.047 0.138 1.001"], "the reactants' complex": ["Si 1.141 2.251 2.157", "Si 0.363 1.691 0.009", "Si 1.822 0.315 -1.215", "Si -1.900 1.048 -0.026", "F 0.373 3.150 -0.817", "O -1.253 -2.542 -2.419", "O -0.637 -2.912 0.255", "O 0.357 -0.635 1.349", "H 0.054 2.135 3.165", "H 1.633 3.656 2.170", "H 2.260 1.365 2.572", "H 2.397 1.071 -2.364", "H 1.117 -0.873 -1.760", "H 2.949 -0.152 -0.367", "H -2.096 -0.231 -0.755", "H -2.702 2.096 -0.715", "H -2.433 0.890 1.352", "H -1.864 -1.788 -2.451", "H -0.438 -2.203 -2.824", "H -0.881 -2.790 -0.694", "H -1.459 -3.178 0.694", "H 1.200 -0.902 1.745", "H -0.006 -1.463 0.941"], "saddle 1": ["Si -1.223 1.778 2.138", "Si 0.045 0.422 0.614", "Si 2.240 1.236 0.686", "Si -0.775 1.597 -1.312", "F 0.014 -0.772 1.855", "O 0.163 -1.140 -0.464", "O 0.403 -3.538 0.587", "O -1.169 -1.517 -2.691", "H -2.578 1.185 2.353", "H -0.606 1.887 3.494", "H -1.457 3.175 1.667", "H 2.213 2.724 0.610", "H 3.069 0.746 -0.451", "H 2.954 0.868 1.942", "H -2.255 1.496 -1.487", "H -0.483 3.042 -1.081", "H -0.173 1.244 -2.633", "H -0.317 -1.256 -1.341", "H 0.268 -2.045 -0.033", "H 1.225 -3.977 0.315", "H 0.464 -3.478 1.554", "H -1.305 -2.468 -2.832", "H -0.717 -1.207 -3.492"], "intermediate 1": ["Si 0.207 -1.528 -1.612", "Si -0.776 0.202 -0.195", "Si -2.600 -1.163 0.426", "Si -1.029 1.735 -1.970", "F -1.287 1.422 0.969", "O 1.158 1.861 2.766", "O 0.732 0.238 0.798", "O 2.924 -1.071 0.403", "H 0.492 -2.844 -0.955", "H 1.470 -1.175 -2.338", "H -0.789 -1.836 -2.686", "H -2.901 -2.206 -0.595", "H -2.250 -1.884 1.685", "H -3.866 -0.422 0.694", "H -1.127 1.055 -3.292", "H -2.209 2.637 -1.842", "H 0.177 2.613 -2.027", "H 1.884 1.545 3.328", "H 0.395 1.935 3.362", "H 0.860 0.880 1.578", "H 1.586 -0.279 0.615", "H 3.465 -0.691 -0.308", "H 3.484 -1.023 1.196"], "saddle 2": ["Si -2.208 0.192 -1.792", "Si -0.308 -0.419 -0.369", "Si -0.788 -2.727 -0.494", "Si 1.280 0.526 -1.829", "F 0.968 -0.806 0.838", "O -0.936 0.590 0.969", "O 2.693 0.855 2.058", "O 0.291 1.595 2.795", "H -2.036 -0.454 -3.129", "H -2.390 1.654 -2.074", "H -3.548 -0.267 -1.300", "H -1.631 -3.100 0.680", "H -1.569 -3.075 -1.714", "H 0.412 -3.610 -0.463", "H 2.660 -0.019 -1.695", "H 0.865 0.360 -3.250", "H 1.364 1.993 -1.572", "H -0.327 1.074 1.862", "H -1.734 1.118 0.807", "H 2.257 0.126 1.563", "H 3.247 0.421 2.725", "H 0.169 2.559 2.757", "H 1.269 1.417 2.625"], "intermediate 2": ["Si 2.833 -0.504 -0.221", "Si 0.495 0.215 -0.363", "Si 0.823 1.420 -2.367", "Si 0.521 1.361 1.698", "F -1.282 0.680 -0.510", "O -2.240 -2.248 0.642", "O -3.322 -0.013 0.996", "O -0.129 -1.415 -0.399", "H 3.364 -1.268 -1.399", "H 3.700 0.712 -0.126", "H 3.211 -1.344 0.965", "H 0.310 0.604 -3.508", "H 2.260 1.695 -2.654", "H 0.108 2.727 -2.419", "H -0.178 2.678 1.665", "H -0.187 0.528 2.716", "H 1.894 1.605 2.224", "H -2.751 -2.772 -0.002", "H -2.607 0.432 0.476", "H -2.782 -1.374 0.855", "H -3.230 0.314 1.906", "H -1.351 -1.918 0.171", "H 0.540 -2.114 -0.346"], "saddle 3": ["Si -1.280 -2.277 1.223", "Si -0.591 -0.377 -0.126", "Si -0.455 1.159 1.655", "Si -2.489 -0.335 -1.522", "F -0.039 1.132 -1.221", "O 3.166 0.169 -0.457", "O 2.211 2.259 -1.176", "O 0.883 -1.066 -0.704", "H -1.530 -3.560 0.487", "H -0.360 -2.655 2.345", "H -2.584 -1.942 1.879", "H 0.976 1.519 1.879", "H -0.970 0.616 2.946", "H -1.188 2.429 1.392", "H -2.092 -0.724 -2.906", "H -3.553 -1.288 -1.095", "H -3.122 1.012 -1.610", "H 2.781 1.267 -0.775", "H 1.257 1.917 -1.215", "H 2.315 -0.380 -0.513", "H 2.236 2.947 -0.489", "H 3.429 0.181 0.480", "H 1.000 -2.001 -0.477"], "the products' complex": ["Si -1.785 -0.222 1.176", "Si 0.539 -0.029 0.852", "Si 1.634 -1.851 1.864", "Si 1.304 1.999 1.754", "F -1.693 0.184 -3.578", "O -0.452 1.842 -2.317", "O 0.872 0.030 -0.795", "O -0.240 -1.851 -2.339", "H -2.495 0.925 0.547", "H -2.105 -0.239 2.628", "H -2.299 -1.477 0.564", "H 3.109 -1.746 1.699", "H 1.319 -1.875 3.317", "H 1.185 -3.134 1.260", "H 2.768 2.158 1.545", "H 1.024 2.021 3.214", "H 0.608 3.149 1.116", "H 0.094 1.282 -1.705", "H -1.033 2.367 -1.742", "H -1.206 0.910 -3.056", "H 0.519 -0.727 -1.344", "H -0.809 -2.444 -1.823", "H -0.857 -1.274 -2.834"]}, "run_times": ["search by a learned potential (OrbMol-v2) plus a model of solvation, 4 runs (9 to 23 atoms): 19 to 1,213 s each on 16 vCPUs (AMD EPYC).", "convergence of saddles, with the descents to their ends, by B3LYP-D4 in C-PCM water, in PySCF, 6 runs (23 atoms): 393 to 574 s each on 8 vCPUs (AMD EPYC).", "relaxation of the lowest candidates by B3LYP-D4 in C-PCM water, in PySCF, 5 runs (23 atoms): 65 to 329 s each on 8 vCPUs (AMD EPYC).", "vibrations by B3LYP-D4 in C-PCM water, in PySCF, 9 runs (14 to 23 atoms): 125 to 632 s each on 16 vCPUs (AMD EPYC, Intel Xeon).", "def2-TZVPD single points in PySCF, in four functionals in SMD water, and in ωB97M-V also in C-PCM and a vacuum, 15 runs (2 to 23 atoms): 11 to 618 s each on 4 vCPUs (AMD EPYC, Intel Xeon).", "relaxation of the lowest candidates by B3LYP-D4 in C-PCM water, in PySCF, 5 runs (2 to 15 atoms): 12 to 83 s each on 4 vCPUs (AMD EPYC).", "vibrations by B3LYP-D4 in C-PCM water, in PySCF, 3 runs (2 to 9 atoms): 7 to 60 s each on 4 vCPUs (AMD EPYC, Intel Xeon).", "search by a learned potential (OrbMol-v2) plus a model of solvation, 2 runs (2 to 3 atoms): 10 to 11 s each on 4 vCPUs (AMD EPYC)."]}